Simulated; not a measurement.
{"material": "LaPt₂ on AlN(000-1)", "family": "contacts to nitride semiconductors", "design": {"semiconductor": "AlN", "face": "(000-1)", "contact": "LaPt2"}, "name": "LaPt₂ on AlN(000-1)", "semiconductor": "AlN", "semiconductor_face": "(000-1)", "contact": "LaPt2", "contact_structure": "relaxed from COD 1523578", "contact_space_group": "Fd-3m", "spin": "none, so any magnetic order is left out", "terminating_element": null, "segregated_element": null, "method": "Periodic cells of alternating semiconductor and contact, each with two interfaces and its own orientation of the contact, which takes the strain. The learned potential PET-MAD chose each cell's endings and arrangement. Our DFT code then relaxed all but the semiconductor's middle in r²SCAN (PAW, 480 eV). A barrier joins r²SCAN's Fermi level to the bulk's HSE06 band edges through the electrostatic potential in that middle, with spin–orbit coupling in the valence edge. It is the named face's, and the interface energy is the mean of that face's and the opposite one's. The interface energy is against the bulk semiconductor and the strained contact, whose strain energy is the learned potential's, at the chemical potentials given, which are in the middle of any range that is left free, and against the pure element for any added atoms. That with no reservoir has each cell at the potentials that favour it least, of those that the two crystals allow. A relaxation has settled once its forces are under 0.12 eV/Å and the next step promises under 0.03 eV, or once they are under 0.35 eV/Å and two steps have gained under 0.03 eV.", "check_against_measurements": {"summary": "This method failed its comparison with measurements on such contacts. Against published electron barriers of 13 contacts on GaN and AlN, it was 1.16 eV off (root mean square), though studies of n-type and p-type layers differ by more than that among themselves. Within one study, the difference between two contacts was 1.00 eV off, which is worse than the 0.42 eV of predicting none. AlGaN₂, BN, most compounds and interface energies are unchecked. That comparison came before the search was made to favour stoichiometric faces, and a rerun of most of its cases was still worse than predicting none. The calculated gaps of GaN and AlN are 3.15 and 5.61 eV, against a measured 3.43 (Liu et al., MRS Proceedings) and 6.02 (Physical Review B 82, 075208, 2010). So these values are this method's, and aren't known to be a real contact's.", "properties": {}}, "notes": ["with one cell, the barrier is that of the arrangement found, and another search could give a different one", "on this polar face the barrier is rough, as the potential's slope in the semiconductor's middle is followed in a straight line to the face", "every interface is clean and at 0 K; the search lets the outer 3 to 4 Å of each crystal mix, which for a reactive metal can take up most or all of the contact, as that may be only 11 Å thick", "the search is short and can miss the lowest arrangement, and the barriers have no image lowering or band bending", "the k-mesh is shifted to leave out the zone's centre, so states at a band's very edge aren't sampled; a negative barrier means that the Fermi level lies in the band, and its size is rough", "VASP supplied the band edges' small steps from the k-mesh to the true extrema, and the spin–orbit shift", "in choosing the cells, any more or less N than a stoichiometric face has was priced at whichever end of the semiconductor's range of chemical potentials favours it least", "the search could add or remove outer atoms, so the element that meets the contact needn't be the one that usually ends this face"], "electron_barrier_eV": 3.8, "hole_barrier_eV": 1.81, "hse06_band_gap_eV": 5.61, "interface_energy_J_per_m2": 1.5, "interface_energy_with_no_reservoir_J_per_m2": 2.33, "values_are": "means over the cells", "cells_without_a_result": 0, "barrier_standard_error_eV": 0.27, "barrier_standard_error_is": "from the 0.27 eV by which such a contact's cells usually scatter", "chemical_potentials_against_the_elements_eV": {"Al": -1.63, "N": -1.63, "La": -1.74, "Pt": -0.87}, "cells": [{"contact_face": "(111)", "contact_strains_percent": [-2.7, -2.7], "area_angstrom2": 25.1, "formula": "Al27La5N27Pt13", "electron_barrier_eV": 3.8, "hole_barrier_eV": 1.81, "interface_energy_J_per_m2": 1.5, "rough_electron_barrier_at_the_opposite_face_eV": 2.77, "k_mesh": [6, 6, 1], "largest_force_eV_per_angstrom": 0.114, "relaxation_settled": true, "thickest_mixed_layer_angstrom": 0.0, "contact_atoms": 18, "contact_atoms_over_3.6_angstrom_from_the_semiconductors": 12, "structure_from_the_learned_potential": {"lattice_angstrom": [[4.659, 2.69, 0.0], [-4.659, 2.69, 0.0], [2.847, -0.414, 36.524]], "species": ["La", "Pt", "La", "Pt", "Pt", "Pt", "Al", "Al", "Al", "N", "N", "N", "Al", "Al", "Al", "N", "N", "N", "Al", "Al", "Al", "N", "N", "N", "Al", "Al", "Al", "N", "N", "N", "Al", "Al", "Al", "N", "N", "N", "Al", "Al", "Al", "N", "N", "N", "Al", "Al", "Al", "N", "N", "N", "Al", "Al", "Al", "N", "N", "N", "Al", "Al", "Al", "N", "N", "N", "Pt", "Pt", "La", "Pt", "Pt", "Pt", "La", "Pt", "La", "Pt", "Pt", "Pt"], "cartesian_positions_angstrom": [[1.829, 1.277, -15.55], [0.253, 3.992, -15.012], [-1.285, 1.253, -13.928], [1.056, 2.597, -12.71], [-3.622, 2.602, -12.622], [-1.287, 3.909, -12.575], [-1.582, 2.746, -10.29], [0.028, 5.354, -10.275], [1.551, 2.653, -10.265], [-1.541, 0.914, -9.766], [0.002, 3.574, -9.65], [1.542, 0.89, -9.604], [-1.549, 0.902, -7.784], [-0.001, 3.585, -7.739], [-3.108, 3.585, -7.718], [1.564, 2.701, -7.18], [4.645, 2.691, -7.176], [-1.549, 2.679, -7.174], [-1.552, 2.684, -5.265], [-0.005, 0.001, -5.266], [1.559, 2.695, -5.268], [1.552, 0.898, -4.692], [-1.552, 0.896, -4.679], [0.0, 3.585, -4.689], [1.553, 0.897, -2.781], [-1.553, 0.897, -2.781], [0.0, 3.586, -2.781], [-1.553, 2.69, -2.193], [0.0, 0.0, -2.193], [1.553, 2.69, -2.193], [-1.553, 2.69, -0.294], [0.0, 0.0, -0.294], [1.553, 2.69, -0.294], [1.553, 0.897, 0.294], [-1.553, 0.897, 0.294], [0.0, 3.586, 0.294], [1.553, 0.897, 2.193], [-1.553, 0.897, 2.193], [0.0, 3.586, 2.193], [-1.553, 2.69, 2.781], [0.0, 0.0, 2.781], [1.553, 2.69, 2.781], [-1.552, 2.688, 4.684], [-0.001, 0.001, 4.684], [1.556, 2.691, 4.684], [1.553, 0.896, 5.266], [-1.553, 0.896, 5.279], [0.0, 3.586, 5.264], [0.001, 3.586, 7.163], [1.553, 0.896, 7.166], [-1.553, 0.897, 7.193], [-1.551, 2.702, 7.758], [0.01, 5.372, 7.758], [1.542, 2.684, 7.758], [-1.548, 2.685, 9.663], [4.657, 2.687, 9.663], [1.557, 2.692, 9.663], [-1.551, 0.895, 10.183], [-3.104, 3.584, 10.212], [0.002, 3.584, 10.237], [-3.103, 3.582, 12.29], [-0.0, 3.589, 12.336], [-1.55, 0.897, 12.529], [0.777, 4.923, 14.642], [0.784, 2.243, 14.64], [-1.538, 3.576, 14.644], [3.109, 3.581, 16.142], [-3.101, 3.581, 16.95], [0.007, 3.575, 17.538], [-2.315, 2.221, 19.224], [2.345, 2.217, 19.248], [0.016, 0.873, 19.245]]}, "structure_relaxed_in_r2scan": {"lattice_angstrom": [[4.659, 2.69, 0.0], [-4.659, 2.69, 0.0], [2.838, -0.403, 36.483]], "species": ["La", "Pt", "La", "Pt", "Pt", "Pt", "Al", "Al", "Al", "N", "N", "N", "Al", "Al", "Al", "N", "N", "N", "Al", "Al", "Al", "N", "N", "N", "Al", "Al", "Al", "N", "N", "N", "Al", "Al", "Al", "N", "N", "N", "Al", "Al", "Al", "N", "N", "N", "Al", "Al", "Al", "N", "N", "N", "Al", "Al", "Al", "N", "N", "N", "Al", "Al", "Al", "N", "N", "N", "Pt", "Pt", "La", "Pt", "Pt", "Pt", "La", "Pt", "La", "Pt", "Pt", "Pt"], "cartesian_positions_angstrom": [[1.853, 1.269, -15.563], [0.256, 3.991, -14.974], [-1.26, 1.251, -13.948], [1.099, 2.605, -12.715], [-3.623, 2.618, -12.63], [-1.271, 3.881, -12.584], [-1.589, 2.746, -10.3], [0.02, 5.357, -10.29], [1.543, 2.658, -10.267], [-1.549, 0.914, -9.753], [-0.002, 3.579, -9.648], [1.535, 0.895, -9.602], [-1.552, 0.903, -7.797], [-0.005, 3.585, -7.752], [-3.113, 3.584, -7.728], [1.56, 2.7, -7.176], [4.642, 2.69, -7.17], [-1.553, 2.681, -7.169], [-1.553, 2.685, -5.268], [-0.009, 0.001, -5.268], [1.556, 2.695, -5.271], [1.55, 0.897, -4.69], [-1.555, 0.897, -4.676], [-0.0, 3.586, -4.685], [1.553, 0.897, -2.781], [-1.553, 0.897, -2.781], [0.0, 3.586, -2.781], [-1.553, 2.69, -2.193], [0.0, 0.0, -2.193], [1.553, 2.69, -2.193], [-1.553, 2.69, -0.294], [0.0, 0.0, -0.294], [1.553, 2.69, -0.294], [1.553, 0.897, 0.294], [-1.553, 0.897, 0.294], [0.0, 3.586, 0.294], [1.553, 0.897, 2.193], [-1.553, 0.897, 2.193], [0.0, 3.586, 2.193], [-1.553, 2.69, 2.781], [0.0, 0.0, 2.781], [1.553, 2.69, 2.781], [-1.552, 2.688, 4.687], [-0.0, 0.0, 4.687], [1.555, 2.69, 4.687], [1.554, 0.896, 5.264], [-1.552, 0.896, 5.273], [0.001, 3.586, 5.264], [0.002, 3.586, 7.168], [1.554, 0.896, 7.168], [-1.552, 0.896, 7.187], [-1.551, 2.697, 7.754], [0.008, 5.375, 7.754], [1.548, 2.685, 7.754], [-1.548, 2.691, 9.666], [4.662, 2.685, 9.665], [1.552, 2.69, 9.666], [-1.55, 0.896, 10.2], [-3.103, 3.585, 10.213], [0.002, 3.585, 10.224], [-3.094, 3.586, 12.291], [0.002, 3.584, 12.325], [-1.549, 0.894, 12.531], [0.772, 4.918, 14.63], [0.771, 2.245, 14.63], [-1.541, 3.582, 14.631], [3.104, 3.58, 16.144], [-3.107, 3.585, 16.921], [-0.001, 3.575, 17.522], [-2.311, 2.232, 19.212], [2.331, 2.22, 19.238], [0.018, 0.863, 19.237]]}}], "notes_on_the_results": {"notes": ["the search could add or remove atoms at the chemical potentials given, as if from a reservoir, and the interface energy includes what that gained; had the two crystals been their only source, with pure elements left over, the same cells would give 2.33 J/m², or less if those elements reacted in turn"]}, "run_times": ["structure search with the learned potential PET-MAD (72 atoms): 535 s on 16 vCPUs (AMD EPYC).", "r²SCAN relaxation in our DFT code (72 atoms): 53 s on 16 vCPUs (AMD EPYC).", "r²SCAN single point in our DFT code (72 atoms): 106 s on 16 vCPUs (AMD EPYC)."]}